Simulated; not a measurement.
{"formula": "UO", "space_group": "C2/m", "property": "the band gap in LAK, TASK, mTASK or HLE17, semilocal stand-ins for a hybrid", "method": {"name": "a meta-GGA made for gaps, starting from the crystal as relaxed in r²SCAN+U (U = 1 eV on uranium)", "program": "VASP 6.6.1", "settings": {"functional": "LAK"}, "run_in": "LAK", "in_general": "Each meta-GGA is self-consistent on the ground state's structure and magnetic order, without spin–orbit coupling. Against measured gaps, our mean signed errors for s–p semiconductors and for insulators over 4.5 eV were: TASK +0.1 and −0.5 eV, mTASK +0.4 and +0.5, LAK −0.2 and −2.4, HLE17 −0.3 and −1.7, and r²SCAN −0.6 and −2.5. All were low for oxides with empty d shells, and TASK averaged −0.7 in oxides and fluorides. VASP gives the levels, and our own scripts find the band edges. Any check in GPAW calls Libxc through a wrapper of our own for LAK and HLE17, and makes some of its PAW files afresh.", "caveats": ["In an insulator, potentials of this kind put the f levels of U too near the Fermi level. So a real gap that involves them usually comes out too small, and is often missing where the shell holds electrons.", "Rock-salt UO is known only with some C or N in place of O. This is the ideal pure compound."]}, "notes": ["In an insulator, potentials of this kind put the f levels of U too near the Fermi level. So a real gap that involves them usually comes out too small, and is often missing where the shell holds electrons."], "caution": "Some of these results are doubtful; see the notes after them.", "values": {"band_gap_in_LAK_in_eV": 0, "excess_of_the_least_direct_gap_over_the_band_gap_in_LAK_in_eV": null}, "structure": {"cell": {"a": 5.926, "b": 3.45, "c": 3.63, "beta": 122.95}, "sites": [["U", "2a", 0, 0, 0], ["O", "2d", 0, 0.5, 0.5]], "relaxed_in": "r²SCAN+U (U = 1 eV on uranium)", "starting_structure": "a calculated one from the Materials Project"}, "notes_on_the_results": {"notes": ["Band gap in LAK, by VASP, on the structure and in the magnetic order that r²SCAN+U gave: none, as the valence and conduction bands overlap, by at least 0.08 eV. It keeps the ground state's symmetry and order of moments, so a gapped state with the orbitals or the charges ordered otherwise would be missed. It has no U, but was started by a run in r²SCAN with one, in the ground state's filling of the f orbitals, and ended with markedly different occupations.", "Band gap in r²SCAN+U itself, by our DFT code in the ground state: none, as the valence and conduction bands overlap, by at least 0.37 eV.", "Moments within atomic spheres in LAK: U 2.28 μB (r²SCAN+U has 2.33)."], "on_the_method": {"caveats": ["The run that gave this gap has no U, but was started by a run in r²SCAN with one, in the ground state's filling of the f orbitals, and ended with markedly different occupations."]}}, "run_times": {"this_calculation": ["VASP, LAK ground state and band-edge search, including its r²SCAN+U start (4 atoms, 360 k-points, spin-polarised): 14 min on 16 vCPUs (AMD EPYC)."]}}